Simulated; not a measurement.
{"formula": "BaNiF6", "space_group": "R-3m", "property": "orbital make-up of the electronic states", "method": {"name": "r²SCAN+U (U = 2.4 eV on Ni), with Löwdin's projections of the states", "program": "our DFT code", "known_error": "In our tests on eleven compounds of Cr to Ni, VASP's U, which acts on other orbitals than our DFT code's, gave the d states 1 to 9 points more of the valence edge, in one made the lowest empty state another band's, and moved the d states' centre up by up to 0.4 eV and the anion's p down by up to 0.6 in the five where those were compared, while another choice of orbitals often changes a share by 10 to 60% of itself."}, "notes": ["Our DFT code projects the states on free atoms' orbitals, made orthogonal by Löwdin's method, and our own script averages over energy, so counts and shares are approximate.", "A shell's centre is the mean energy of the middle 80% of its filled states, over all its element's atoms, and its marks are the means around their 10% and 90% points. Its count includes its share of the bonds, so a formally empty shell has one too.", "What a shell has below the lowest energy that is counted, as in the 2s bands of N, O and F, is left out, so its count can be short.", "Energies are from the valence-band top, and states are counted down to −12 eV, or −17 for Ba 5p. A shell may have gaps between its marks, so its centre is a mean and needn't be a level. Weight in a distant band can pull a mark far out, and the centre too.", "The U lowers the filled states of the shell that it acts on and raises the empty ones, so these figures depend on its size.", "The shares of the highest filled and the lowest empty state are means over any states that are degenerate with them. Those within 0.3 eV can differ, since a flatter band nearby can outweigh that state.", "The rest of the states lies in shells that aren't named, such as most elements' outer s, or in no orbital, as between the atoms. Most metals' empty p shells aren't projected on, so their neighbours' counts and shares take in part of that weight.", "The empty d shell of Ba is projected on for the shares, and not for the counts.", "The d shell of Ba is wide enough to take in part of the neighbours' states, so its weight in the filled states can be too high.", "These states are calculated without spin–orbit coupling, which would split Ba 5p.", "The remaining notes are on the crystal's structure and ground state.", "In a compound of low-spin Fe, Co or Ni without moments, the gap in r²SCAN+U can be too wide as well as too narrow."], "caution": "The crystal's structure or ground state is in some doubt; see the notes after the results.", "structure": {"cell": {"a": 7.32, "c": 6.965}, "sites": [["Ba", "3a", 0, 0, 0], ["Ni", "3b", 0, 0, 0.5], ["F", "18h", 0.1126, 0.8874, 0.6517]], "relaxed_in": "r²SCAN+U (U = 2.4 eV on Ni)", "starting_structure": "a calculated one from the Materials Project"}, "values": {"filled_shells": {"Ba 5p": {"electrons_per_atom": 6.0, "centre_eV": -8.49, "lower_mark_eV": -8.6, "upper_mark_eV": -7.2}, "Ni 3d": {"electrons_per_atom": 7.7, "centre_eV": -3.69, "lower_mark_eV": -4.6, "upper_mark_eV": -0.6}, "F 2p": {"electrons_per_atom": 5.6, "centre_eV": -1.77, "lower_mark_eV": -4.4, "upper_mark_eV": -0.4}}, "shares_within_0.3_eV_of_the_valence_band_top_percent": {"F 2p": 90, "Ni 3d": 9}, "shares_within_0.3_eV_of_the_conduction_band_bottom_percent": {"Ni 3d": 53, "F 2p": 43, "Ba 5d": 1, "the rest": 3}, "shares_of_the_highest_filled_state_percent": {"F 2p": 100}, "shares_of_the_lowest_empty_state_percent": {"Ni 3d": 55, "F 2p": 39, "Ba 5d": 4, "the rest": 3}}, "ground_state": {"method": "r²SCAN+U", "program": "our DFT code", "energy_above_hull_meV_per_atom": 0, "magnetic_order": "none"}, "notes_on_the_results": {"notes": ["The highest energy at which Ba 5p holds most of the states is −8.37 eV, and the next band begins 3.45 eV above that.", "The remaining notes are on the crystal's structure and ground state.", "Learned potentials relaxed some other structures of this formula and put them higher, and DFT didn't calculate them, so one may still be lower."]}, "run_times": {"this_property": ["Our DFT code, r²SCAN+U single point with density of states, 2 runs (8 atoms, 6×6×6 k-mesh, 12×12×12 k-mesh for the density of states): 6 to 13 s each on 16 vCPUs (AMD EPYC).", "Of these, the runs added for the analysis of the shells used 96 vCPU-seconds.", "Of these, the runs added for the analysis of the band edges used 3.5 vCPU-minutes."]}}